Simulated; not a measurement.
{"formula": "Li2ZnSi", "space_group": "P6_3/mmc", "property": "electric field gradients and quadrupole couplings", "method": {"name": "r²SCAN", "program": "dft", "known_error": "In our tests on 74 crystals, 83 quadrupole couplings of various elements lay typically 10% from the measured ones, and within 25% four times in five, though small ones can be far off."}, "notes": ["The gradients are for atoms at rest. Vzz is the tensor's principal value of largest size. A coupling is the size of eQVzz/h, for the isotope's tabulated quadrupole moment Q (Stone, IAEA, INDC(NDS)-0833, 2021).", "The remaining notes are on the crystal's structure and ground state.", "A measured crystal that otherwise matches it is reported with a distortion to a lower symmetry, which the calculated one lacks."], "caution": "Some of these results are doubtful; see the notes after them.", "structure": {"cell": {"a": 4.186, "c": 8.23}, "sites": [["Li", "4f", "1/3", "2/3", 0.5841], ["Zn", "2b", 0, 0, 0.25], ["Si", "2c", "1/3", "2/3", 0.25]], "relaxed_in": "r²SCAN", "starting_structure": "a measured one from the Crystallography Open Database"}, "values": {"sites": {"Li": {"Vzz_1e21_V_per_m2": -0.01}, "Zn": {"Vzz_1e21_V_per_m2": 11.1, "asymmetry": 0.0, "Vzz_axis": "along c", "isotope": "67Zn", "quadrupole_coupling_size_MHz": 32.8, "highest_NQR_line_MHz": 9.83}, "Si": {"Vzz_1e21_V_per_m2": 0.19, "asymmetry": 0.0}}}, "ground_state": {"method": "r²SCAN", "program": "dft", "energy_above_hull_meV_per_atom": 0, "magnetic_order": "none"}, "notes_on_the_results": {"notes": ["At Li and Si, a coarser mesh of k-points may change the gradient by up to a quarter, or by 0.04 × 10²¹ V/m² where it is small.", "At Li the asymmetry comes out as 0.00, and 7Li's coupling and highest NQR line as 0.013 and 0.006 MHz. Only Vzz is given as a value, and it shows only that the gradient is near zero, since in a metal so small a one may be mostly the k-mesh's noise.", "The remaining notes are on the crystal's structure and ground state.", "The crystal's relaxation began in space group P-3m1 with 16 atoms in the primitive cell, and ended within 0.03 Å of the higher symmetry of space group P6_3/mmc.", "Learned potentials relaxed some other structures of this formula and put them higher, and DFT didn't calculate them, so one may still be lower."]}, "run_times": {"this_property": ["r²SCAN single point with electric field gradients (8 atoms, 4,000 k-points): 8 s on 16 vCPUs (AMD EPYC).", "r²SCAN single point with electric field gradients (8 atoms, 1,800 k-points): 10 s on 4 vCPUs (AMD EPYC).", "Together these used 2.8 vCPU-minutes."]}}